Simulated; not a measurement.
{"formula": "Ba2ZnN2", "space_group": "I4/mmm", "property": "self-trapping of a carrier as a small polaron", "of": {"carrier": "hole"}, "method": {"name": "r²SCAN supercell at one k-point, searched from several distortions in PBEsol, with the carrier's self-interaction avoided by taking its energy from an orbital of the distorted, neutral cell and its forces from a run with a twentieth of it", "program": "VASP 6.6.1, with our DFT code for the permittivities", "known_error": "In 34 cases in oxides and halides, of which only three were free holes, it agreed with measurement on whether a carrier traps itself."}, "notes": ["A starting distortion around a single atom was calculated for N, and for no other element."], "values": {"trapping_energy_eV": 0.0}, "structure": {"cell": {"a": 4.175, "c": 12.904}, "sites": [["Ba", "4e", 0, 0, 0.3444], ["Zn", "2a", 0, 0, 0], ["N", "4e", 0, 0, 0.1409]], "relaxed_in": "r²SCAN", "starting_structure": "a measured one from the Crystallography Open Database"}, "ground_state": {"method": "r²SCAN", "program": "our DFT code", "energy_above_hull_meV_per_atom": 0, "magnetic_order": "none"}, "notes_on_the_results": {"notes": ["The supercell has 60 atoms, and its images lie 11.8 Å apart. In that cell, at one mean-value k-point, away from Γ, VASP relaxed one starting distortion with PBEsol, in which it never bound the hole, and then that one with r²SCAN. In r²SCAN, at that k-point, the undistorted cell's highest filled orbital is 79% on N, 12% on Ba and 9% on Zn, counting only what lies within spheres about the atoms.", "No self-trapped hole was found. From the likeliest starting structure it spread too far to count as localised in both functionals, even when the forces that it exerts on the atoms were artificially increased. So the trapping energy is given as 0. A large polaron, wider than the cell, isn't ruled out.", "The remaining notes are on the crystal's structure and ground state.", "At its size, the gap in r²SCAN is typically 20 to 40% too narrow, by our tests, and can be under half the real one."]}, "run_times": {"this_property": ["Our DFT code, r²SCAN single point (5 atoms, 100 k-points): 3 s on 4 vCPUs (Intel Xeon 6975P-C).", "Our DFT code, r²SCAN DFPT Γ-point phonons, permittivity and Born charges with their ground state (5 atoms, 400 k-points, further k-points of its own for the field's response): 21 s on 16 vCPUs (AMD EPYC).", "pydefect, finite-size charge corrections: 3 s on 4 vCPUs (AMD EPYC)."]}}